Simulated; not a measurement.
{"formula": "AcNpTiO6", "space_group": "P312", "property": "orbital make-up of the electronic states", "method": {"name": "r²SCAN+U (U = 1 eV on Np and 1.4 eV on Ti), with Löwdin's projections of the states", "program": "dft", "known_error": "We haven't tested it with a U on an f shell, and without a U another choice of orbitals often changes a share by 10 to 60% of itself, and typically moves a centre by 0.1 eV, or by 0.3 for an early metal's d and 0.7 for a metal's p."}, "notes": ["The DFT code projects the states on free atoms' orbitals, made orthogonal by Löwdin's method, and our own script averages over energy, so counts and shares are approximate.", "A shell's centre is the mean energy of the middle 80% of its filled states, over all its element's atoms, and its marks are the means around their 10% and 90% points. Its count includes its share of the bonds, so a formally empty shell has one too.", "What a shell has below the lowest energy that is counted, as in the 2s bands of N, O and F, is left out, so its count can be short.", "Energies are from the valence-band top, and states are counted down to −12 eV. A shell may have gaps between its marks, so its centre is a mean and needn't be a level. Weight in a distant band can pull a mark far out, and the centre too.", "The U lowers the filled states of the shell that it acts on and raises the empty ones, so these figures depend on its size.", "In reality the 5f states of Np are much changed by spin–orbit coupling and by correlation, which are left out, so their figures are only a rough guide.", "The shares of the highest filled and the lowest empty state are means over any states that are degenerate with them. Those within 0.3 eV can differ, since a flatter band nearby can outweigh that state.", "The rest of the states lies in shells that aren't named, such as most elements' outer s, or in no orbital, as between the atoms. Most metals' empty p shells aren't projected on, so their neighbours' counts and shares take in part of that weight.", "The d shells of Ac and Np are wide enough to take in part of the neighbours' states, so their weight in the filled states can be too high.", "The f shell of Ac is empty in the free atom, so its count is mixed in from other states, and its weight in the filled states depends much on the projection.", "The remaining notes are on the crystal's structure and ground state.", "The ground state's moments on neptunium are the spins alone, without the orbital moments that spin–orbit coupling brings. The real moments on neptunium, and their order, may be quite different, or they may vanish.", "With spin–orbit coupling a gap in r²SCAN+U is usually too narrow, so it needn't be nearer the real one than the gap without.", "r²SCAN+U can choose the wrong magnetic order, or give one to a crystal that really has none."], "caution": "The crystal's structure or ground state is in some doubt; see the notes after the results.", "values": {"filled_shells": {"Ac 6d": {"electrons_per_atom": 0.9, "centre_eV": -3.87, "lower_mark_eV": -5.0, "upper_mark_eV": -2.2}, "Ac 5f": {"electrons_per_atom": 0.4, "centre_eV": -3.17, "lower_mark_eV": -4.6, "upper_mark_eV": -1.9}, "Np 6d": {"electrons_per_atom": 1.5, "centre_eV": -4.38, "lower_mark_eV": -5.1, "upper_mark_eV": -2.8}, "Np 5f": {"electrons_per_atom": 3.6, "centre_eV": -1.75, "lower_mark_eV": -3.8, "upper_mark_eV": -0.1}, "Ti 3d": {"electrons_per_atom": 1.9, "centre_eV": -4.17, "lower_mark_eV": -4.9, "upper_mark_eV": -2.7}, "O 2p": {"electrons_per_atom": 4.7, "centre_eV": -3.34, "lower_mark_eV": -4.8, "upper_mark_eV": -1.9}}, "shares_within_0.3_eV_of_the_valence_band_top_percent": {"Np 5f": 77, "O 2p": 18, "Ti 3d": 2, "Ac 6d": 1, "Ac 5f": 1, "the rest": 2}, "shares_within_0.3_eV_of_the_conduction_band_bottom_percent": {"Np 5f": 66, "Ti 3d": 17, "O 2p": 13, "Ac 6d": 1, "Np 6d": 1, "the rest": 2}, "shares_of_the_highest_filled_state_percent": {"Np 5f": 71, "O 2p": 24, "Ti 3d": 1, "Ac 5f": 1, "the rest": 3}, "shares_of_the_lowest_empty_state_percent": {"Np 5f": 64, "Ti 3d": 22, "O 2p": 8, "Np 6d": 2, "the rest": 2}, "other_spins_edge_below_the_valence_band_top_eV": 1.31, "other_spins_edge_above_the_conduction_band_bottom_eV": 0.66, "top_and_bottom_have_opposite_spins": false}, "structure": {"cell": {"a": 5.484, "c": 5.277}, "sites": [["Ac", "1a", 0, 0, 0], ["Np", "1d", "1/3", "2/3", 0.5], ["Ti", "1f", "2/3", "1/3", 0.5], ["O", "6l", 0.3823, 0.0207, 0.2904]], "relaxed_in": "r²SCAN+U (U = 1 eV on Np and 1.4 eV on Ti)", "starting_structure": "a calculated one from the Alexandria database"}, "ground_state": {"method": "r²SCAN+U", "program": "dft", "energy_above_hull_meV_per_atom": 69, "magnetic_order": "ferromagnetic", "kind_of_order_is_decided_in_this_method": false}, "notes_on_the_results": {"notes": ["The remaining notes are on the crystal's structure and ground state.", "The magnetic order is undecided, since the lowest states are too close to rank with confidence.", "The gap depends on the order: in r²SCAN+U and on the same k-points, another state, with opposed spins and no net moment, has a gap that is 0.10 eV wider.", "The electrons with a U may settle in several states, and this is the lowest that a search found in this cell."]}, "run_times": {"this_property": ["r²SCAN+U single point with density of states (9 atoms, 180 k-points, 1,584-point k-mesh for the density of states, spin-polarised): 2.1 min on 16 vCPUs (Intel Xeon)."]}}